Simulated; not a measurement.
{"formula": "Mg2SiO4", "space_group": "Cmc2_1", "property": "infrared spectrum", "method": {"name": "r²SCAN, from the harmonic vibrations at Γ and the Born charges", "program": "dft", "known_error": "In our tests of r²SCAN on 200 measured infrared and Raman lines of 41 crystals, half of the frequencies were within 1.6% and nine in ten within 7%, soft ones worst, but no intensity was compared with a measurement."}, "notes": ["By symmetry, the optical modes are 7A2, seen in Raman spectra alone; and 13A1 + 6B1 + 13B2, seen in both Raman and infrared spectra.", "Only a few kinds of bond are examined in naming a mode's motion, so it may also stretch others.", "The lines are at their harmonic, transverse frequencies. Stability away from Γ wasn't calculated. Intensities are areas, averaged over directions and for a mole of the formula as it's written. A relative one has the largest as 100, and is null where symmetry forbids the line. Brackets give the direction of the field that is absorbed. Only the main shares of the kinetic energy are given.", "The remaining notes are on the crystal's structure and ground state.", "The gap in r²SCAN is typically 20 to 30% too narrow, by our tests."], "values": {"infrared_active_lines": 32, "strongest_line_cm-1": 364, "its_intensity_km_per_mol": 1546, "total_intensity_km_per_mol": 5365, "highest_polar_longitudinal_frequency_cm-1": 931, "lines": [{"frequency_cm-1": 104, "symmetry": "A2", "relative_intensity": null, "raman_active": true, "kinetic_energy": "O 46%, Si 30%, Mg 24%"}, {"frequency_cm-1": 141, "symmetry": "A1 (∥ c)", "relative_intensity": 12, "raman_active": true, "kinetic_energy": "O 52%, Mg 39%"}, {"frequency_cm-1": 207, "symmetry": "A2", "relative_intensity": null, "raman_active": true, "kinetic_energy": "Mg 77%, O 19%"}, {"frequency_cm-1": 214, "symmetry": "A1 (∥ c)", "relative_intensity": 12, "raman_active": true, "kinetic_energy": "Mg 77%, O 22%"}, {"frequency_cm-1": 237, "symmetry": "A1 (∥ c)", "relative_intensity": 6, "raman_active": true, "kinetic_energy": "O 54%, Mg 25%, Si 21%"}, {"frequency_cm-1": 243, "symmetry": "B1 (∥ a)", "relative_intensity": 2, "raman_active": true, "kinetic_energy": "Mg 50%, Si 38%"}, {"frequency_cm-1": 247, "symmetry": "B1 (∥ a)", "relative_intensity": 5, "raman_active": true, "kinetic_energy": "Mg 68%, Si 22%"}, {"frequency_cm-1": 248, "symmetry": "B2 (∥ b)", "relative_intensity": 9, "raman_active": true, "kinetic_energy": "Mg 67%, O 31%"}, {"frequency_cm-1": 253, "symmetry": "A2", "relative_intensity": null, "raman_active": true, "kinetic_energy": "Mg 50%, Si 41%"}, {"frequency_cm-1": 280, "symmetry": "B2 (∥ b)", "relative_intensity": 0, "raman_active": true, "kinetic_energy": "O 42%, Mg 29%, Si 29%"}, {"frequency_cm-1": 317, "symmetry": "B2 (∥ b)", "relative_intensity": 0, "raman_active": true, "kinetic_energy": "Mg 57%, O 40%"}, {"frequency_cm-1": 356, "symmetry": "A2", "relative_intensity": null, "raman_active": true, "kinetic_energy": "O 60%, Si 25%, Mg 15%", "motion": "stretches Si–O"}, {"frequency_cm-1": 364, "symmetry": "B1 (∥ a)", "relative_intensity": 100, "raman_active": true, "kinetic_energy": "O 65%, Si 20%", "motion": "stretches Si–O"}, {"frequency_cm-1": 370, "symmetry": "B2 (∥ b)", "relative_intensity": 19, "raman_active": true, "kinetic_energy": "Mg 58%, O 32%"}, {"frequency_cm-1": 386, "symmetry": "B1 (∥ a)", "relative_intensity": 16, "raman_active": true, "kinetic_energy": "O 85%", "motion": "stretches Si–O"}, {"frequency_cm-1": 390, "symmetry": "A2", "relative_intensity": null, "raman_active": true, "kinetic_energy": "O 87%", "motion": "stretches Si–O"}, {"frequency_cm-1": 392, "symmetry": "A1 (∥ c)", "relative_intensity": 5, "raman_active": true, "kinetic_energy": "O 58%, Mg 42%"}, {"frequency_cm-1": 406, "symmetry": "A1 (∥ c)", "relative_intensity": 10, "raman_active": true, "kinetic_energy": "Mg 82%"}, {"frequency_cm-1": 413, "symmetry": "B2 (∥ b)", "relative_intensity": 20, "raman_active": true, "kinetic_energy": "O 66%, Mg 31%"}, {"frequency_cm-1": 424, "symmetry": "A1 (∥ c)", "relative_intensity": 0, "raman_active": true, "kinetic_energy": "Mg 61%, O 36%"}, {"frequency_cm-1": 453, "symmetry": "B2 (∥ b)", "relative_intensity": 11, "raman_active": true, "kinetic_energy": "Mg 82%, O 16%"}, {"frequency_cm-1": 472, "symmetry": "B1 (∥ a)", "relative_intensity": 0, "raman_active": true, "kinetic_energy": "O 89%"}, {"frequency_cm-1": 483, "symmetry": "A2", "relative_intensity": null, "raman_active": true, "kinetic_energy": "O 82%, Mg 18%"}, {"frequency_cm-1": 521, "symmetry": "A1 (∥ c)", "relative_intensity": 0, "raman_active": true, "kinetic_energy": "O 93%"}, {"frequency_cm-1": 524, "symmetry": "A2", "relative_intensity": null, "raman_active": true, "kinetic_energy": "O 96%"}, {"frequency_cm-1": 530, "symmetry": "B1 (∥ a)", "relative_intensity": 7, "raman_active": true, "kinetic_energy": "O 92%"}, {"frequency_cm-1": 547, "symmetry": "B2 (∥ b)", "relative_intensity": 3, "raman_active": true, "kinetic_energy": "O 87%"}, {"frequency_cm-1": 585, "symmetry": "A1 (∥ c)", "relative_intensity": 0, "raman_active": true, "kinetic_energy": "O 93%"}, {"frequency_cm-1": 591, "symmetry": "B2 (∥ b)", "relative_intensity": 6, "raman_active": true, "kinetic_energy": "O 96%"}, {"frequency_cm-1": 623, "symmetry": "A1 (∥ c)", "relative_intensity": 4, "raman_active": true, "kinetic_energy": "O 81%"}, {"frequency_cm-1": 630, "symmetry": "B2 (∥ b)", "relative_intensity": 24, "raman_active": true, "kinetic_energy": "Si 52%, O 42%"}, {"frequency_cm-1": 647, "symmetry": "A1 (∥ c)", "relative_intensity": 36, "raman_active": true, "kinetic_energy": "Si 60%, O 35%", "motion": "stretches Si–O"}, {"frequency_cm-1": 653, "symmetry": "B2 (∥ b)", "relative_intensity": 7, "raman_active": true, "kinetic_energy": "O 86%"}, {"frequency_cm-1": 664, "symmetry": "A1 (∥ c)", "relative_intensity": 0, "raman_active": true, "kinetic_energy": "O 65%, Si 24%"}, {"frequency_cm-1": 670, "symmetry": "B2 (∥ b)", "relative_intensity": 6, "raman_active": true, "kinetic_energy": "O 83%"}, {"frequency_cm-1": 728, "symmetry": "A1 (∥ c)", "relative_intensity": 3, "raman_active": true, "kinetic_energy": "O 78%, Si 18%", "motion": "stretches Si–O"}, {"frequency_cm-1": 782, "symmetry": "B2 (∥ b)", "relative_intensity": 1, "raman_active": true, "kinetic_energy": "O 81%", "motion": "stretches Si–O"}, {"frequency_cm-1": 786, "symmetry": "A1 (∥ c)", "relative_intensity": 20, "raman_active": true, "kinetic_energy": "O 75%, Si 25%", "motion": "stretches Si–O"}, {"frequency_cm-1": 899, "symmetry": "B2 (∥ b)", "relative_intensity": 1, "raman_active": true, "kinetic_energy": "O 53%, Si 45%", "motion": "stretches Si–O"}]}, "structure": {"cell": {"a": 2.765, "b": 9.376, "c": 9.366}, "sites": [["Mg", "4a", 0, 0.1091, 0], ["Mg", "4a", 0, 0.3613, 0.169], ["Si", "4a", 0, 0.373, 0.8143], ["O", "4a", 0, 0.0061, 0.253], ["O", "4a", 0, 0.2477, 0.361], ["O", "4a", 0, 0.2946, 0.642], ["O", "4a", 0, 0.4548, 0.9776]], "relaxed_in": "r²SCAN", "starting_structure": "a calculated one from the Materials Project"}, "ground_state": {"method": "r²SCAN", "program": "dft", "energy_above_hull_meV_per_atom": 208, "magnetic_order": "none"}, "notes_on_the_results": {"notes": ["The Born charges, as means over directions and each element's atoms, are 2.11 for Mg, 3.64 for Si and −1.96 for O. A line's dipole needn't follow from the mean Born charges, since their principal values run from −2.38 to −1.55 for O.", "The remaining notes are on the crystal's structure and ground state.", "The crystal lies 208 meV per atom above another structure of this formula, a measured one (COD 9014297) in space group Pnma."]}, "run_times": {"this_property": ["r²SCAN DFPT Γ-point phonons, permittivity and Born charges with their ground state (14 atoms, 80 k-points, further k-points of its own for the field's response): 29 s on 16 vCPUs (AMD EPYC)."]}}